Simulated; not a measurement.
{"formula": "Ge5Si11", "space_group": "P1", "property": "Seebeck coefficient against doping and temperature", "of": {"carriers": "holes"}, "method": {"name": "Boltzmann equation at a constant relaxation time, on HSE06's bands with spin–orbit coupling, as our own script fitted them to its levels and r²SCAN's", "program": "The DFT code and BoltzTraP2 26.3.1", "known_error": "In our tests on 16 doped crystals with gaps under 1 eV in r²SCAN, it missed 66 measured coefficients by 20 μV/K in the median, and nine in ten by under 70. Our checks add no k-points between the lines that a note describes, so a value can occasionally be off by several times what they show, above all where many bands cross near an edge, as in a supercell."}, "notes": ["Each mass is that of one parabolic band with as many holes and the same conductivity or Seebeck coefficient. Those are of the holes alone, and count the undoped crystal's own among them.", "The values without an axis are for grains of all orientations side by side. In so low a symmetry the axes are the conductivity's principal ones, which are found anew at each doping and temperature.", "While one sign of carrier conducts, the coefficient depends on how the relaxation time changes with energy, and not on its length. The second set of values has scattering in proportion to the density of states, which in doped crystals missed measurements by more, nearly always falling short, and sometimes had the wrong sign.", "Doping only moves the Fermi level in the static crystal's bands, which is crude at 10²¹ per cm³. Phonon drag and polarons are left out, and whether the crystal can be so doped or so heated isn't calculated."], "caution": "Some of these results are doubtful; see the notes after them.", "values": {"net_doping_per_cm3": [1e+18, 1e+19, 1e+20, 1e+21], "seebeck_coefficient_microvolt_per_K": {"300 K": [458, 272, 120, 30], "600 K": [576, 380, 197, 59], "900 K": [596, 437, 246, 85]}, "seebeck_coefficient_with_scattering_by_density_of_states_microvolt_per_K": {"300 K": [340, 171, 72, 16], "600 K": [484, 293, 135, 34], "900 K": [534, 362, 184, 51]}, "seebeck_coefficient_by_axis_microvolt_per_K": {"best conducting": {"300 K": [446, 261, 114, 30], "600 K": [566, 370, 190, 62], "900 K": [591, 429, 239, 88]}, "second": {"300 K": [456, 269, 120, 29], "600 K": [577, 381, 199, 57], "900 K": [602, 440, 249, 84]}, "third": {"300 K": [482, 292, 127, 31], "600 K": [588, 391, 203, 59], "900 K": [596, 443, 250, 83]}}, "conductivity_over_relaxation_time_1e18_per_ohm_m_s": {"300 K": [0.078, 0.77, 7.6, 70], "600 K": [0.076, 0.76, 7.5, 69], "900 K": [0.078, 0.74, 7.3, 67]}, "conductivity_over_relaxation_time_by_axis_1e18_per_ohm_m_s": {"best conducting": {"300 K": [0.099, 0.96, 8.7, 73], "600 K": [0.088, 0.87, 8.4, 72], "900 K": [0.086, 0.82, 8.0, 71]}, "second": {"300 K": [0.079, 0.77, 7.5, 72], "600 K": [0.076, 0.75, 7.5, 71], "900 K": [0.078, 0.75, 7.4, 69]}, "third": {"300 K": [0.058, 0.59, 6.6, 64], "600 K": [0.064, 0.65, 6.7, 63], "900 K": [0.069, 0.66, 6.6, 61]}}, "undoped_seebeck_coefficient_microvolt_per_K": {"600 K": null, "900 K": -29}, "undoped_seebeck_coefficient_with_scattering_by_density_of_states_microvolt_per_K": {"600 K": null, "900 K": null}, "undoped_seebeck_coefficient_by_axis_microvolt_per_K": {"best conducting": {"600 K": null, "900 K": -22}, "second": {"600 K": null, "900 K": null}, "third": {"600 K": null, "900 K": null}}, "undoped_conductivity_over_relaxation_time_1e18_per_ohm_m_s": {"600 K": 0.00042, "900 K": 0.023}, "undoped_conductivity_over_relaxation_time_by_axis_1e18_per_ohm_m_s": {"best conducting": {"600 K": 0.00046, "900 K": 0.025}, "second": {"600 K": 0.0004, "900 K": 0.023}, "third": {"600 K": 0.00039, "900 K": 0.022}}, "undoped_carriers_of_each_sign_per_cm3": {"600 K": 2500000000000000.0, "900 K": 1.5e+17}, "fermi_level_below_the_valence_band_top_eV": {"300 K": [-0.05, 0.01, 0.11, 0.38], "600 K": [-0.19, -0.07, 0.08, 0.37], "900 K": [-0.34, -0.16, 0.03, 0.36]}, "conductivity_mass_in_electron_masses": {"300 K": [0.36, 0.36, 0.37, 0.4], "600 K": [0.37, 0.37, 0.37, 0.41], "900 K": [0.38, 0.38, 0.38, 0.42]}, "seebeck_mass_in_electron_masses": {"300 K": [0.76, 0.81, 0.97, 1.0], "600 K": [0.95, 0.95, 1.0, 1.0], "900 K": [1.0, 1.0, 1.0, 0.99]}, "highest_power_factor_over_relaxation_time_1e10_W_per_m_K2_s": {"300 K": 11, "600 K": 34, "900 K": 58}, "doping_at_that_power_factor_per_cm3": {"300 K": 2e+20, "600 K": 3e+20, "900 K": 4e+20}, "seebeck_coefficient_at_that_power_factor_microvolt_per_K": {"300 K": 88, "600 K": 127, "900 K": 142}, "with_a_coefficient_of_at_least_100_microvolt_per_K": {"highest_power_factor_over_relaxation_time_1e10_W_per_m_K2_s": {"300 K": 11}, "doping_at_that_power_factor_per_cm3": {"300 K": 1e+20}, "seebeck_coefficient_at_that_power_factor_microvolt_per_K": {"300 K": 100}}, "gap_of_these_bands_eV": 1.03}, "structure": {"cell": {"a": 6.746, "b": 10.303, "c": 10.304, "alpha": 81.78, "beta": 83.73, "gamma": 70.9}, "sites": [["Ge", "1a", 0, 0, 0], ["Ge", "1a", 0.0012, 0.2508, 0.2502], ["Ge", "1a", 0.0026, 0.8747, 0.3741], ["Ge", "1a", 0.3693, 0.6746, 0.7389], ["Ge", "1a", 0.3714, 0.4253, 0.4812], ["Ge", "1a", 0.3719, 0.0438, 0.6136], ["Ge", "1a", 0.4946, 0.4347, 0.6924], ["Ge", "1a", 0.5025, 0.1852, 0.4356], ["Ge", "1a", 0.8723, 0.7317, 0.5513], ["Ge", "1a", 0.8784, 0.3564, 0.674], ["Si", "1a", 0.0007, 0.6251, 0.1264], ["Si", "1a", 0.0001, 0.375, 0.8794], ["Si", "1a", 0.3711, 0.2931, 0.8656], ["Si", "1a", 0.3738, 0.547, 0.1103], ["Si", "1a", 0.3793, 0.17, 0.2312], ["Si", "1a", 0.3799, 0.7965, 0.3584], ["Si", "1a", 0.379, 0.9192, 0.9876], ["Si", "1a", 0.4967, 0.8105, 0.562], ["Si", "1a", 0.4994, 0.3132, 0.0637], ["Si", "1a", 0.4984, 0.0608, 0.8182], ["Si", "1a", 0.5018, 0.9369, 0.188], ["Si", "1a", 0.502, 0.5654, 0.3093], ["Si", "1a", 0.5016, 0.6868, 0.9424], ["Si", "1a", 0.8707, 0.2367, 0.0467], ["Si", "1a", 0.8692, 0.9836, 0.7971], ["Si", "1a", 0.8729, 0.8577, 0.1716], ["Si", "1a", 0.8732, 0.4874, 0.2966], ["Si", "1a", 0.874, 0.608, 0.9261], ["Si", "1a", 0.878, 0.1089, 0.4239], ["Si", "1a", 0.9922, 0.7503, 0.7564], ["Si", "1a", 0.9958, 0.4991, 0.4983], ["Si", "1a", 0.9956, 0.1209, 0.6269]], "relaxed_in": "r²SCAN", "starting_structure": "a calculated one from the Open Quantum Materials Database"}, "ground_state": {"method": "r²SCAN", "program": "dft", "energy_above_hull_meV_per_atom": 7, "magnetic_order": "none"}, "notes_on_the_results": {"notes": ["The bands are r²SCAN's, corrected by a fit to HSE06's own levels at 36 k-points. Near the edges the fit misses a point that is left out of it by about 8 meV, on average.", "The bands have a gap of 1.03 eV, against a gap of 0.70 eV in r²SCAN with spin–orbit coupling.", "Within 0.3 eV of their top, the valence bands have maxima at Γ (one valley), at Γ (one valley, 0.02 eV lower) and at Γ (one valley, 0.15 eV lower).", "The sums count the calculated bands' states within 1.2 eV of the band edges, with BoltzTraP2's limit on the Fermi function's argument (fd._FD_XMAX) set to 60. For the second set, our script finds the mean squared velocity at each energy in bins of 0.005 meV, on up to eight randomly shifted k-meshes.", "BoltzTraP2 interpolated the bands from 1,666 k-points that symmetry leaves distinct, and misses further points near the edges by about 4 meV. The crystal's lattice planes lie up to 10.2 Å apart, so each k-point near a band edge was put on a line of 12 across the zone, at right angles to those planes. As a check, the sums were repeated with lines of half as many, and with a Fourier series that is smoother from one line to the next, each time with other random shifts. That changes the given tables of Seebeck coefficients and conductivities by 5% or less, with a coefficient's size taken as at least 86 μV/K and at most 500. Any that it changes by over 5%, or doesn't give, is null, as is an axis's coefficient wherever its conductivity is. So is any mass or power factor that rests on one, or itself changes by over 10%, or whose best doping isn't settled.", "The undoped crystal's own electrons and holes change the coefficient by 10 μV/K or more up to 10¹⁸ per cm³ at 900 K, and the second set's often at heavier doping and lower temperature too. Those values hang on the gap, and on giving electrons and holes the same relaxation time.", "The undoped values hang on the gap, and the coefficient above all on the assumption that electrons and holes have the same relaxation time. At 600 K they hold only for a perfect crystal, since a real one's defects can outnumber so few carriers. At 300 K so few carriers cross the gap that they aren't given.", "The highest power factor is sought among the dopings of 10¹⁷ to 10²¹ per cm³ that give the coefficient the carriers' own sign, and leave the Fermi level within 0.5 eV of the gap. At 300 K its coefficient is under 100 μV/K in size, so the carriers' own conduction of heat would leave a poor thermoelectric.", "The remaining notes are on the crystal's structure and ground state.", "At its size, the gap in r²SCAN is typically 20 to 40% too narrow, by our tests, and can be under half the real one."]}, "run_times": {"this_property": ["r²SCAN+SOC single point with band energies, 15 runs (32 atoms, 32 k-points): from 44 s (bands at 4 k-points) to 3.2 min (bands at 57 k-points) on 16 vCPUs (AMD EPYC), summing to 33 min.", "Gaussian-process model of a hybrid's correction to the bands, 3 runs: 4 to 5 s each on 4 vCPUs (AMD EPYC), summing to 13 s.", "HSE06+SOC single point with band energies, 5 runs (32 atoms, 8 k-points, bands at 6 k-points, light settings): 4.3 to 5.0 min each on 32 vCPUs (AMD EPYC), summing to 23 min.", "r²SCAN+SOC single point with band energies, 18 runs (32 atoms, 32 k-points): from 3.7 min to 17 min (both of those: bands at 62 k-points) on 16 vCPUs (Intel Xeon), summing to 2.6 h.", "BoltzTraP2, band interpolation and Boltzmann transport (32 atoms, 30 bands, 1,666 irreducible k-points): 2.3 min on 16 vCPUs (AMD EPYC).", "BoltzTraP2, band interpolation and Boltzmann transport, 2 runs (32 atoms, 30 bands): 83 s (1,666 irreducible k-points) and 1.8 min (1,438 irreducible k-points) on 4 vCPUs (AMD EPYC).", "BoltzTraP2, band interpolation and search for valleys (32 atoms, 30 bands, 557 irreducible k-points): 26 s on 4 vCPUs (AMD EPYC).", "Together these used 63 vCPU-hours."]}}